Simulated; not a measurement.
{"formula": "Ag13Al2", "space_group": "P-1", "property": "plasma frequency and Fermi velocity", "method": {"name": "r²SCAN", "program": "The DFT code and BoltzTraP2 26.3.1", "known_error": "In our tests on 28 metals, its plasma frequencies missed the measured ones by 13% in the median and were mostly too high, most of all in the magnets Fe and FeSn, at 1.7 and 2.6 times the measured."}, "notes": ["BoltzTraP2 interpolated the bands from 8894 irreducible k-points. The sums over the Fermi surface are at 300 K, without spin–orbit coupling. The plasma frequency is Drude's, unscreened. All electrons are taken to have one mean free path λ, which isn't calculated. Correlations that make electrons heavier are left out."], "structure": {"cell": {"a": 5.005, "b": 7.063, "c": 7.658, "alpha": 109.17, "beta": 95.54, "gamma": 89.62}, "sites": [["Ag", "1a", 0, 0, 0], ["Ag", "2i", 0.1358, 0.2536, 0.7873], ["Ag", "2i", 0.1983, 0.398, 0.1969], ["Ag", "2i", 0.2623, 0.526, 0.5978], ["Ag", "2i", 0.3328, 0.6637, 0.0025], ["Ag", "2i", 0.3847, 0.805, 0.4078], ["Ag", "2i", 0.4701, 0.929, 0.7986], ["Al", "2i", 0.0702, 0.1368, 0.3958]], "relaxed_in": "r²SCAN", "starting_structure": "a calculated one from the Alexandria database"}, "values": {"plasma_frequency_eV": 6.86, "rms_fermi_velocity_1e5_m_per_s": 10.8, "resistivity_times_mean_free_path_1e-16_ohm_m2": 11.8, "lowest_plasma_frequency_eV": 6.61, "highest_plasma_frequency_eV": 7.23, "resistivity_times_mean_free_path_along_best_axis_1e-16_ohm_m2": 10.6, "resistivity_times_mean_free_path_along_worst_axis_1e-16_ohm_m2": 13.0}, "ground_state": {"method": "r²SCAN", "program": "dft", "energy_above_hull_meV_per_atom": 21, "magnetic_order": "none"}, "notes_on_the_results": {"notes": ["The plasma frequency is 7.23 eV at 25° from a, 6.72 at 11° from [1−10] and 6.61 at 4° from the normal to the ab plane, with a root mean square of 6.86. On their own k-mesh, these sums have 0.26 states per eV and atom at the Fermi level.", "The resistivity times λ is 10.6 × 10⁻¹⁶ Ω m² at 24° from a, 12.3 at 15° from [1−11] and 13.0 at 13° from [011], with a harmonic mean of 11.8."]}, "run_times": {"this_property": ["r²SCAN single point with band energies, 32 runs (15 atoms, 192 k-points): from 22 s (bands at 152 k-points) to 1.7 min (bands at 547 k-points) on 16 vCPUs, summing to 22 min.", "BoltzTraP2, band interpolation and Boltzmann transport, 3 runs (15 atoms): from 12 s (9 bands, 152 irreducible k-points) to 20 s (9 bands, 1,172 irreducible k-points) on 4 vCPUs (Intel Xeon), summing to 46 s.", "BoltzTraP2, band interpolation and Boltzmann transport, 2 runs (15 atoms, 9 bands): 32 s (3,280 irreducible k-points) and 4.7 min (8,894 irreducible k-points) on 32 vCPUs (AMD EPYC).", "Together these used 8.8 vCPU-hours."]}}